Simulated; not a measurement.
{"formula": "Mg3PdCu2", "space_group": "P4/mmm", "property": "orbital make-up of the electronic states", "method": {"name": "r²SCAN, with Löwdin's projections of the states", "program": "our DFT code", "known_error": "In our tests on 61 crystals, our DFT code and VASP agreed within 0.05 eV on a centre and 1 point on a share nine times in ten, but another choice of orbitals often changes a share by 10 to 60% of itself, and typically moves a centre by 0.1 eV, or by 0.3 for an early metal's d and 0.7 for a metal's p."}, "notes": ["Our DFT code projects the states on free atoms' orbitals, made orthogonal by Löwdin's method, and our own script averages over energy, so counts and shares are approximate.", "A shell's centre is the mean energy of the middle 80% of its filled states, over all its element's atoms, and its marks are the means around their 10% and 90% points. Its count includes its share of the bonds, so a formally empty shell has one too.", "Energies are from the Fermi level, and states are counted down to −12 eV. A shell may have gaps between its marks, so its centre is a mean and needn't be a level. Weight in a distant band can pull a mark far out, and the centre too.", "Densities of states are of both spins, and are converged to about 5%, except beside narrow peaks and in dips. Those at the Fermi level are averaged over about 0.1 eV, so beside a steep edge they take in its tail."], "caution": "Some of these results are doubtful; see the notes after them.", "values": {"filled_shells": {"Pd 4d": {"electrons_per_atom": 9.7, "centre_eV": -3.23, "lower_mark_eV": -4.4, "upper_mark_eV": -2.2}, "Cu 3d": {"electrons_per_atom": 9.9, "centre_eV": -3.11, "lower_mark_eV": -3.8, "upper_mark_eV": -2.5}}, "states_at_the_fermi_level_per_eV_per_atom": 0.32, "mean_states_per_eV_per_atom_in_ranges_from_the_fermi_level": {"−1.5 to 0 eV": 0.33, "−0.3 to 0 eV": 0.34, "0 to 0.3 eV": 0.31, "0 to 1.5 eV": 0.27}, "shares_at_the_fermi_level_percent": {"Pd 4d": 9, "Cu 3d": 6, "the rest": 84}, "states_at_the_fermi_level_per_eV_per_atom_of_its_element": {"Pd 4d": 0.17, "Cu 3d": 0.062}}, "structure": {"cell": {"a": 3.126, "c": 9.454}, "sites": [["Mg", "1a", 0, 0, 0], ["Mg", "2g", 0, 0, 0.3321], ["Pd", "1d", 0.5, 0.5, 0.5], ["Cu", "2h", 0.5, 0.5, 0.1654]], "relaxed_in": "r²SCAN", "starting_structure": "a calculated one from the Alexandria database"}, "ground_state": {"method": "r²SCAN", "program": "our DFT code", "energy_above_hull_meV_per_atom": 48, "magnetic_order": "none"}, "notes_on_the_results": {"notes": ["Within 1.5 eV of the Fermi level the density of states, per eV and atom and averaged over about 0.1 eV, is highest (0.35) at −0.75 eV. Within 1.5 eV of the Fermi level it is lowest (0.23) at +1.35 eV.", "The rest of the states lies in shells that aren't named, such as most elements' outer s, or in no orbital, as between the atoms. At the Fermi level it is so large that the named shells are a poor description. Most metals' empty p shells aren't projected on, so their neighbours' counts and shares take in part of that weight."]}, "run_times": {"this_property": ["Our DFT code, r²SCAN single point with density of states (6 atoms, 484 k-points, 3,087-point k-mesh for the density of states): 27 s on 4 vCPUs (AMD EPYC)."]}}